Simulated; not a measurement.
{"material": "amorphous La₀.₇Nb₀.₃O₁.₈ on GaN", "family": "amorphous insulators on GaN and silicon carbide", "design": {"channel": "GaN", "host": "La", "guest": "Nb", "share": 0.3, "nitrogen": 0}, "what": "one cell of amorphous La₀.₇Nb₀.₃O₁.₈", "formula": "La24Nb10O61", "method": "Quenched from the melt with the learned potential PET-MAD, which also gave the vibrations, and relaxed with its cell in r²SCAN (our DFT code). The gap with vibrations is from one snapshot, so its difference from the gap at rest is noisy. A gap is at Γ. It passes over one filled level for every 20 anions, and up to as many empty ones that are spread over fewer than ten atoms. The optical permittivity is from r²SCAN in VASP.", "check_against_measurements": {"summary": "Barriers for holes were compared with 18 photoemission values from three groups, mostly of simple oxides on GaN. A change of insulator within one group's values was 0.63 eV off, against 1.03 eV for predicting no change, but among the metal oxides alone it was hardly better than predicting no change. Barriers for electrons failed the same check (1.6 eV off, no better than no change), and oxynitrides, the interface's own dipole and the other properties are unchecked.", "properties": {"barrier for holes": {"bar": "missed, with an error in a change of 0.63 eV, where 0.5 was allowed and predicting no change gives 1.03", "least_change_taken_as_resolved": "0.65 eV"}}, "failed": {"barrier for electrons": "an error in a change of 1.63 eV, against a bar of 0.50 and 1.60 for predicting no change"}}, "known_limit": "Against 12 measured cases on GaN and SiC, ten of this method's conduction edges were within about 0.8 eV, as often high as low. MgO's was about 3 eV too low, and that of an oxide of Al and Ti 1.5 eV too high. So a change in the barrier for electrons between insulators was no better than predicting none.", "caveats": ["By our own rule, a cell is partly crystallised if its cations' strongest Bragg peak is over half a perfect crystal's. Glassy ones have 0.15 to 0.4 of it, and some lie between.", "The hybrid's gaps of these glasses can miss those of real films by about 2 eV either way. Silica's is 9.9 eV against a measured 8.9 (Afanas'ev and Stesmans, 2000), and MgO's barriers on GaN are 2.3 eV for holes and 0.1 for electrons, against a measured 1.2 and 2.8 (Supardan and colleagues, 2019)."], "quench_ps": 14.1, "partly_crystallised": false, "density_g_cm3": 5.436, "optical_permittivity_zz": 4.001, "gap_ev": {"r2scan": 3.926, "hse06": 4.958, "dielectric_dependent_pbe0": 5.728, "dielectric_dependent_pbe0_with_vibrations": 5.586}, "cations": {"La": {"anions_around": 6.708, "median_bond_angstrom": 2.464}, "Nb": {"anions_around": 5.5, "median_bond_angstrom": 1.934}}, "largest_force_left_ev_angstrom": 0.062, "structure_from_learned_potential": {"lattice_angstrom": [[11.683, 0.0, 0.0], [0.0, 11.683, 0.0], [0.0, 0.0, 11.683]], "sites_fractional": [["O", 0.513, 0.6104, 0.7515], ["La", 0.1129, 0.5526, 0.1276], ["O", 0.2557, 0.5799, 0.2985], ["O", 0.286, 0.2332, 0.2725], ["La", 0.2312, 0.0728, 0.913], ["O", 0.9777, 0.5318, 0.6631], ["O", 0.0354, 0.7339, 0.2204], ["O", 0.5054, 0.7268, 0.535], ["O", 0.2989, 0.4992, 0.0611], ["O", 0.3184, 0.8846, 0.2819], ["O", 0.3189, 0.2405, 0.0356], ["O", 0.9852, 0.0721, 0.925], ["O", 0.9586, 0.7998, 0.4634], ["La", 0.4557, 0.1515, 0.1691], ["La", 0.8941, 0.6652, 0.8535], ["La", 0.8452, 0.7313, 0.2803], ["O", 0.8988, 0.8322, 0.9589], ["Nb", 0.7165, 0.0023, 0.262], ["O", 0.01, 0.3418, 0.5116], ["O", 0.2769, 0.684, 0.6883], ["La", 0.628, 0.1393, 0.7172], ["La", 0.1167, 0.2234, 0.1555], ["La", 0.6227, 0.7737, 0.7018], ["O", 0.8101, 0.4788, 0.8196], ["O", 0.6555, 0.3317, 0.7224], ["O", 0.7219, 0.3934, 0.0274], ["O", 0.0603, 0.4016, 0.2575], ["O", 0.3932, 0.4393, 0.8625], ["O", 0.2504, 0.2289, 0.503], ["O", 0.5474, 0.1099, 0.9558], ["Nb", 0.1447, 0.5869, 0.6894], ["La", 0.4221, 0.5602, 0.5912], ["O", 0.877, 0.2648, 0.1405], ["La", 0.8247, 0.9662, 0.5327], ["O", 0.9303, 0.9593, 0.7052], ["O", 0.7864, 0.1325, 0.8442], ["La", 0.165, 0.7536, 0.3745], ["Nb", 0.6135, 0.7179, 0.041], ["O", 0.3891, 0.9801, 0.062], ["O", 0.5551, 0.9796, 0.2583], ["O", 0.4804, 0.7285, 0.1911], ["O", 0.518, 0.5805, 0.0236], ["Nb", 0.7113, 0.3032, 0.1594], ["Nb", 0.504, 0.9615, 0.924], ["O", 0.4386, 0.1108, 0.3984], ["O", 0.2393, 0.2628, 0.8276], ["Nb", 0.2758, 0.3646, 0.9468], ["La", 0.3496, 0.6396, 0.8975], ["Nb", 0.4048, 0.2518, 0.4683], ["O", 0.8547, 0.5877, 0.4417], ["O", 0.54, 0.3321, 0.1695], ["Nb", 0.9365, 0.1074, 0.7738], ["O", 0.118, 0.3683, 0.0086], ["La", 0.1418, 0.8949, 0.6892], ["La", 0.9136, 0.3713, 0.958], ["O", 0.7121, 0.6667, 0.1516], ["La", 0.6111, 0.4623, 0.868], ["O", 0.169, 0.8888, 0.8868], ["La", 0.8342, 0.3751, 0.6494], ["La", 0.7851, 0.9901, 0.9816], ["O", 0.2496, 0.7483, 0.0846], ["O", 0.4748, 0.2413, 0.6041], ["La", 0.1376, 0.2829, 0.6632], ["O", 0.7176, 0.8714, 0.3709], ["La", 0.5079, 0.8973, 0.4329], ["O", 0.6333, 0.9341, 0.827], ["La", 0.0622, 0.8749, 0.0557], ["La", 0.909, 0.2695, 0.3609], ["La", 0.2174, 0.061, 0.371], ["O", 0.959, 0.5591, 0.0072], ["O", 0.6813, 0.1359, 0.1565], ["O", 0.1604, 0.0366, 0.1077], ["O", 0.1019, 0.6198, 0.5038], ["La", 0.1769, 0.4303, 0.409], ["O", 0.6305, 0.9555, 0.5846], ["O", 0.8109, 0.7221, 0.6477], ["Nb", 0.9332, 0.6626, 0.5531], ["O", 0.1654, 0.5383, 0.8391], ["O", 0.9644, 0.2787, 0.7701], ["O", 0.8378, 0.933, 0.1812], ["O", 0.0474, 0.1362, 0.3268], ["La", 0.4362, 0.5105, 0.2017], ["O", 0.234, 0.4671, 0.614], ["O", 0.7375, 0.3647, 0.2999], ["O", 0.0453, 0.7256, 0.7026], ["O", 0.8242, 0.1528, 0.6238], ["O", 0.6277, 0.8843, 0.0534], ["O", 0.3939, 0.9852, 0.8123], ["O", 0.2109, 0.9087, 0.4994], ["Nb", 0.3716, 0.8329, 0.1386], ["O", 0.4552, 0.7932, 0.966], ["O", 0.1075, 0.0954, 0.7234], ["O", 0.7784, 0.095, 0.375], ["O", 0.6874, 0.6889, 0.9005], ["O", 0.4124, 0.4092, 0.4221]]}, "structure_after_r2scan": {"lattice_angstrom": [[11.651, 0.437, 0.176], [0.437, 11.391, 0.24], [0.176, 0.24, 12.083]], "sites_fractional": [["O", 0.4944, 0.6371, 0.7774], ["La", 0.1025, 0.5433, 0.1294], ["O", 0.2459, 0.5757, 0.2908], ["O", 0.3017, 0.202, 0.2676], ["La", 0.2119, 0.0705, 0.9041], ["O", 0.0027, 0.5111, 0.6644], ["O", 0.0185, 0.7223, 0.2214], ["O", 0.5249, 0.7176, 0.5457], ["O", 0.2903, 0.502, 0.0508], ["O", 0.3143, 0.8921, 0.2875], ["O", 0.3209, 0.2385, 0.0264], ["O", 0.9626, 0.0691, 0.9086], ["O", 0.9523, 0.7903, 0.4538], ["La", 0.4686, 0.1556, 0.1542], ["La", 0.8931, 0.6701, 0.8522], ["La", 0.8373, 0.7099, 0.2908], ["O", 0.8895, 0.8377, 0.9482], ["Nb", 0.7297, 0.0067, 0.2622], ["O", 0.0101, 0.3318, 0.5094], ["O", 0.2722, 0.6877, 0.6979], ["La", 0.6214, 0.119, 0.7032], ["La", 0.1349, 0.2136, 0.1614], ["La", 0.6224, 0.7695, 0.7053], ["O", 0.8123, 0.4795, 0.8169], ["O", 0.6292, 0.4461, 0.6762], ["O", 0.7309, 0.3965, 0.0234], ["O", 0.0664, 0.3975, 0.2685], ["O", 0.4008, 0.4308, 0.8609], ["O", 0.2606, 0.2361, 0.5121], ["O", 0.5509, 0.1057, 0.965], ["Nb", 0.1595, 0.5784, 0.6922], ["La", 0.4579, 0.5334, 0.6204], ["O", 0.8898, 0.2655, 0.14], ["La", 0.8304, 0.9624, 0.5268], ["O", 0.9332, 0.9585, 0.6917], ["O", 0.7639, 0.138, 0.8286], ["La", 0.156, 0.7582, 0.362], ["Nb", 0.6107, 0.7132, 0.0481], ["O", 0.38, 0.991, 0.0654], ["O", 0.5681, 0.993, 0.2626], ["O", 0.477, 0.7301, 0.1923], ["O", 0.5156, 0.581, 0.0288], ["Nb", 0.7242, 0.3115, 0.1579], ["Nb", 0.4974, 0.9631, 0.9287], ["O", 0.45, 0.093, 0.4417], ["O", 0.2155, 0.2737, 0.8325], ["Nb", 0.2743, 0.3701, 0.939], ["La", 0.3331, 0.6621, 0.9006], ["Nb", 0.4169, 0.2494, 0.48], ["O", 0.8674, 0.5662, 0.4678], ["O", 0.5494, 0.3372, 0.1668], ["Nb", 0.9216, 0.1076, 0.7615], ["O", 0.1156, 0.3648, 0.0208], ["La", 0.1417, 0.8832, 0.6903], ["La", 0.9249, 0.3662, 0.9513], ["O", 0.711, 0.6622, 0.1566], ["La", 0.6122, 0.4782, 0.8748], ["O", 0.1748, 0.8648, 0.8858], ["La", 0.8266, 0.4038, 0.6421], ["La", 0.7675, 0.0037, 0.9802], ["O", 0.2399, 0.7595, 0.1048], ["O", 0.488, 0.2662, 0.6094], ["La", 0.1271, 0.2882, 0.6637], ["O", 0.7263, 0.8685, 0.3742], ["La", 0.5262, 0.8848, 0.4313], ["O", 0.6257, 0.9349, 0.8246], ["La", 0.0437, 0.8696, 0.0515], ["La", 0.9184, 0.2762, 0.3598], ["La", 0.2311, 0.0626, 0.402], ["O", 0.9575, 0.5582, 0.9999], ["O", 0.6986, 0.1387, 0.1503], ["O", 0.1325, 0.0341, 0.0776], ["O", 0.1152, 0.6199, 0.5033], ["La", 0.18, 0.4343, 0.4154], ["O", 0.6363, 0.9519, 0.5868], ["O", 0.8168, 0.7176, 0.6472], ["Nb", 0.9465, 0.6582, 0.557], ["O", 0.1722, 0.5297, 0.8405], ["O", 0.9477, 0.2759, 0.759], ["O", 0.8374, 0.9209, 0.1746], ["O", 0.0626, 0.1293, 0.33], ["La", 0.4267, 0.5111, 0.1975], ["O", 0.2535, 0.4598, 0.6173], ["O", 0.7455, 0.381, 0.2884], ["O", 0.0396, 0.7178, 0.6951], ["O", 0.8064, 0.1533, 0.6184], ["O", 0.6207, 0.8816, 0.0471], ["O", 0.3927, 0.0038, 0.8181], ["O", 0.1909, 0.8935, 0.5004], ["Nb", 0.3607, 0.8421, 0.1439], ["O", 0.4455, 0.8006, 0.9779], ["O", 0.1032, 0.092, 0.721], ["O", 0.7937, 0.0954, 0.3671], ["O", 0.6851, 0.682, 0.9091], ["O", 0.4143, 0.3954, 0.4018]]}, "run_times": ["r²SCAN and HSE06 on the channel's crystal in our DFT code (4 atoms): 11 s on 16 vCPUs (Intel Xeon).", "melt, quench and vibrations of the glass with PET-MAD, 6 runs (95 atoms): 1,487 to 1,831 s each on 4 vCPUs (AMD EPYC, Intel Xeon).", "r²SCAN relaxation of the glass in our DFT code, 6 runs (95 atoms): 283 to 873 s each on 16 vCPUs (AMD EPYC, Intel Xeon).", "levels of the glass in our DFT code, once with HSE06 and twice with dielectric-dependent PBE0, 6 runs (95 atoms): 254 to 528 s each on 16 vCPUs (AMD EPYC, Intel Xeon).", "melt and quench of the insulator on the channel with PET-MAD, 10 runs (278 atoms): 680 to 1,361 s each on 16 vCPUs (AMD EPYC, Intel Xeon).", "r²SCAN relaxation of the stack in our DFT code, 10 runs (368 atoms): 489 to 1,665 s each on 16 vCPUs (Intel Xeon)."]}